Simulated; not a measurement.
{"formula": "Ti3Sn", "space_group": "Cmcm", "property": "electron–phonon coupling and superconductivity", "method": {"name": "An attempt at harmonic phonons and their coupling to the electrons by linear response in r²SCAN, without spin–orbit coupling, and then at the isotropic Eliashberg equations, with an assumed μ* of 0.13, the conventional value (arXiv:cond-mat/9604124), which we take at the phonons' root mean square energy", "program": "dft", "known_error": "In our tests on 39 superconductors it gave 0.3 to 5.5 times the measured transition temperature, and typically 1.3 times, on 20 its λ was typically 1.5 times the value inferred from experiment, and a few metals that hardly superconduct, or don't, got transitions of up to 12 K."}, "notes": ["Spin fluctuations are left out, and if they are strong here they would lower the transition, or remove it.", "The remaining notes are on the crystal's structure and ground state.", "r²SCAN can give a metal moments that are too large, or that the real one lacks, and can choose the wrong order."], "caution": "Some of these results are doubtful; see the notes after them.", "values": {"electron_phonon_coupling_lambda": null, "superconducting_temperature_K": null}, "structure": {"cell": {"a": 5.736, "b": 10.629, "c": 4.739}, "sites": [["Ti", "4c", 0, 0.1826, 0.25], ["Ti", "8g", 0.2365, 0.9283, 0.25], ["Sn", "4c", 0, 0.6667, 0.25]], "relaxed_in": "r²SCAN", "starting_structure": "a calculated one from the Materials Project"}, "ground_state": {"method": "r²SCAN", "program": "dft", "energy_above_hull_meV_per_atom": 5, "magnetic_order": "antiferromagnetic"}, "notes_on_the_results": {"notes": ["No value is given. The ground state has moments, which a run in PBEsol didn't keep, and this calculation is of the crystal without them.", "The run's numbers follow all the same. They may be far off.", "The DFT code relaxed the crystal again in r²SCAN, where its volume is 1.4% smaller. Linear response gave its harmonic phonons and their coupling to the electrons, on a mesh that stands for a supercell 11 Å wide. The electrons' smearing of 0.4 eV, with which the phonons were calculated, can hide a weak charge-density wave. For the sums over the Fermi surface, the phonons and their coupling were interpolated onto a much denser mesh.", "Coupling: λ = 0.49, with 0.86 states per eV per atom at r²SCAN's Fermi level. The phonons that couple have a logarithmic mean of 19.6 meV and a root mean square of 22.5 meV, so λ⟨ω²⟩ = 247 meV². That product goes inversely as the mass of the atoms that move, so it weighs light atoms most, and compares the strength of scattering only between crystals of like masses. The highest phonon is 35.3 meV.", "Phonons under 22.2 meV give half of λ. By wavevector, the 44% of the zone that couples most strongly gives half. The three lowest of the 24 branches give 19%. By the atoms that move, Ti gives 0.36 and Sn gives 0.13.", "Transition: the isotropic Eliashberg equations give 1.3 K with an assumed repulsion of μ* = 0.13 at the phonons' root mean square energy, 2.3 K with 0.10 and 0.63 K with 0.16. McMillan's formula gives 1.5 K, and Allen and Dynes's 1.5 K.", "The anisotropic equations, which let the gap vary over the Fermi surface as it can in a clean crystal, and follow the density of states away from the Fermi level, give 1.6 K. At a quarter of that temperature, the middle 90% of the states at the Fermi level have gaps of 0.16 to 0.31 meV, a spread of 67% of their mean.", "The coupling makes the electrons 1 + λ = 1.49 times as heavy, and with that their heat capacity over the temperature is γ = 12.11 mJ/(mol K²) per formula unit. The bands alone give a plasma energy of E = 2.4 eV and a Fermi speed of v = 0.21 × 10⁶ m/s, in the mean over directions. Without defects, the London penetration depth is then ħc√(1 + λ)/E = 100 nm. Mitrović's fit gives a superconducting gap of Δ = 0.198 meV for the isotropic transition, and so a coherence length of ħv/(πΔ(1 + λ)) = 151 nm.", "With an eighth of the points on the mesh for the Fermi surface, λ comes out 4% lower, and the transition 0.3 K lower. The full mesh's density of states is within 3% of the converged one. The phonons' own mesh wasn't refined. At q = (0.5, 0.5, 0) and q = (0.5, 0.5, 0.5) in the reciprocal axes of the cell that is given, where a distortion would double the primitive cell, the phonons are merely interpolated, so an instability there could be missed.", "The remaining notes are on the crystal's structure and ground state.", "The crystal lies 5 meV per atom above another structure of this formula, one built by analogy in space group Pm-3n.", "In its magnetic order, a distortion strains the crystal by up to 0.9% and shifts atoms by up to 0.08 Å, which is averaged out in the structure that is given."]}, "run_times": {"this_property": ["r²SCAN single point, 2 runs (8 atoms): 7 s (72 k-points) and 21 s (720 k-points) on 4 vCPUs (AMD EPYC).", "r²SCAN relaxation (8 atoms, 256 k-points, 6 steps): 10 s on 16 vCPUs (AMD EPYC).", "r²SCAN DFPT electron–phonon coupling with its ground state, Boltzmann resistivity and Eliashberg equations (8 atoms, 216 k-points, 8-point q-mesh, 4,096-point fine k- and q-mesh): 37 min on 60 vCPUs (AMD EPYC).", "Together these used 38 vCPU-hours."]}}